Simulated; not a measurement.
{"material": "amorphous Al₀.₇Si₀.₃O₁.₆₅ on InAlAs₂", "family": "amorphous insulators on silicon, germanium and other cubic channels", "design": {"channel": "InAlAs2", "host": "Al", "guest": "Si", "share": 0.3, "nitrogen": 0}, "what": "one periodic stack of amorphous Al₀.₇Si₀.₃O₁.₆₅ and InAlAs₂(001), with two interfaces", "formula": "Al68In24As40O116Si19", "method": "A stack is periodic, with two abrupt interfaces on InAlAs₂(001), and has no native oxide, interlayer, hydrogen or fixed charge. Both of the channel's faces end in Al and In. The insulator has just enough extra anions to take the electrons of the faces' cut bonds. The channel is an unstrained, ordered cell of eight atoms, and not a random alloy. The insulator was melted and quenched between the faces by the learned potential PET-MAD, with every mass set to 25 u, under restraints that keep the channel whole, its back bonds free of anions, the anions apart and the film unpolarised. Then r²SCAN relaxed it for up to about eight steps at one k-point, with the channel's inner planes held, and lined up the two sides by the potentials at their atoms. The insulator's edges are medians over 6 cells of the glass alone, which PET-MAD quenched and r²SCAN relaxed. They are from PBE0 with 1/ε∞ of exact exchange, in one snapshot of PET-MAD's zero-point and 300 K vibrations. The channel's edges are HSE06's at r²SCAN's lattice, with the valence edge raised as spin–orbit coupling raises r²SCAN's. The code is our DFT code, but for the channel's lattice and spin–orbit shift and the glass's ε∞, which are VASP's.", "check_against_measurements": {"summary": "This method failed its check, against internal photoemission from one group on 12 channels and photoemission from seven groups on silicon. Between channels, a change in the insulator's conduction edge over the channel's valence edge was 0.68 eV off (root mean square), where 0.5 was allowed and predicting no change gives 0.70. A change of insulator was 0.69 eV off for electrons, against 0.64, and 0.87 for holes, against 0.92. Without silica, both were about twice as far off as predicting no change. Against internal photoemission, the conduction edges of insulators other than silica lay 0.5 eV too low on silicon, on average, and 0.5 eV too high on germanium. Barriers for holes were 0.7 eV too high on average, and Al₂O₃'s and HfO₂'s on silicon 0.9 to 2.3 eV too high. Nine of the alloy channels weren't compared, SiGe among them. The channel's gap, which the barrier for electrons subtracts, is unchecked, as are the density, the permittivity and the bonds.", "properties": {}}, "caveats": ["The potential feels no long-range field, and it sets where the ions near the interface end up, and so the interface's dipole. Melting eight pairs again in r²SCAN moved their mean barriers by up to 0.7 eV, and the standard errors leave that out.", "A stack has a gap if r²SCAN gives it over 0.3 eV at its one k-point. The others are averaged in, and the mean is unsound if they are the majority.", "By our own rule, a cell is partly crystallised if its cations' strongest Bragg peak is over half a perfect crystal's. Glassy ones have 0.15 to 0.4 of it, and some lie between.", "The hybrid's gaps of these glasses can miss those of real films by about 2 eV either way. Silica's is 9.9 eV against a measured 8.9 (Afanas'ev and Stesmans, 2000)."], "against_photoemission": "This very pair wasn't compared. In the check's Al₂O₃ on InAlAs₂, the insulator's conduction edge over the channel's valence edge is 0.50 eV below one group's measured value, and the barrier for holes is 1.56 eV above what follows from that group's gap of the insulator. This design may miss by another amount.", "this_stack": {"electron_barrier_ev": 3.027, "hole_barrier_ev": 3.482, "r2scan_gap_at_one_k_point_ev": 1.345}, "mean_of_all_stacks": {"electron_barrier_ev": 2.9, "hole_barrier_ev": 3.607, "percent_with_a_gap": 100.0}, "partly_crystallised": false, "strongest_bragg_peak_of_the_cations": 0.162, "mean_atom_of_the_channel_faces": {"bonds_to_insulator_anions": 2.312, "bonds_to_insulator_cations": 0.438, "bonds_along_the_face": 0.0, "share_with_under_four_bonds": 0.0}, "largest_force_left_ev_angstrom": 0.06, "quench_ps": 13.8, "structure_from_learned_potential": {"lattice_angstrom": [[11.771, 0.0, 0.0], [0.0, 11.771, 0.0], [0.0, 0.0, 32.912]], "sites_fractional": [["Al", 0.0182, 0.0176, 0.4451], ["In", 0.2523, 0.2585, 0.4369], ["Al", 0.9949, 0.4693, 0.4369], ["In", 0.249, 0.754, 0.4405], ["Al", 0.477, 0.9834, 0.4466], ["In", 0.7766, 0.2512, 0.4432], ["Al", 0.4726, 0.4644, 0.4571], ["In", 0.7736, 0.762, 0.4555], ["As", 0.116, 0.3684, 0.3904], ["As", 0.3932, 0.1255, 0.3991], ["As", 0.1013, 0.8676, 0.3995], ["As", 0.394, 0.617, 0.4069], ["As", 0.609, 0.3657, 0.4084], ["As", 0.893, 0.1198, 0.396], ["As", 0.614, 0.8625, 0.4077], ["As", 0.879, 0.6213, 0.4042], ["Al", 0.9968, 0.2463, 0.3523], ["In", 0.2474, 0.9982, 0.3582], ["Al", 0.9918, 0.7407, 0.3566], ["In", 0.2565, 0.5077, 0.3567], ["Al", 0.5046, 0.2504, 0.357], ["In", 0.7422, 0.9918, 0.3588], ["Al", 0.5017, 0.7454, 0.3592], ["In", 0.7407, 0.4963, 0.3598], ["As", 0.1142, 0.125, 0.3129], ["As", 0.3858, 0.375, 0.3129], ["As", 0.1142, 0.625, 0.3129], ["As", 0.3858, 0.875, 0.3129], ["As", 0.6142, 0.125, 0.3129], ["As", 0.8858, 0.375, 0.3129], ["As", 0.6142, 0.625, 0.3129], ["As", 0.8858, 0.875, 0.3129], ["Al", 0.0, 0.0, 0.2682], ["In", 0.25, 0.25, 0.2682], ["Al", 0.0, 0.5, 0.2682], ["In", 0.25, 0.75, 0.2682], ["Al", 0.5, 0.0, 0.2682], ["In", 0.75, 0.25, 0.2682], ["Al", 0.5, 0.5, 0.2682], ["In", 0.75, 0.75, 0.2682], ["As", 0.1142, 0.375, 0.2235], ["As", 0.3858, 0.125, 0.2235], ["As", 0.1142, 0.875, 0.2235], ["As", 0.3858, 0.625, 0.2235], ["As", 0.6142, 0.375, 0.2235], ["As", 0.8858, 0.125, 0.2235], ["As", 0.6142, 0.875, 0.2235], ["As", 0.8858, 0.625, 0.2235], ["Al", 0.0, 0.25, 0.1788], ["In", 0.25, 0.0, 0.1788], ["Al", 0.0, 0.75, 0.1788], ["In", 0.25, 0.5, 0.1788], ["Al", 0.5, 0.25, 0.1788], ["In", 0.75, 0.0, 0.1788], ["Al", 0.5, 0.75, 0.1788], ["In", 0.75, 0.5, 0.1788], ["As", 0.1142, 0.125, 0.1341], ["As", 0.3858, 0.375, 0.1341], ["As", 0.1142, 0.625, 0.1341], ["As", 0.3858, 0.875, 0.1341], ["As", 0.6142, 0.125, 0.1341], ["As", 0.8858, 0.375, 0.1341], ["As", 0.6142, 0.625, 0.1341], ["As", 0.8858, 0.875, 0.1341], ["Al", 0.0067, 0.0037, 0.0887], ["In", 0.2469, 0.2557, 0.0858], ["Al", 0.9963, 0.5029, 0.0881], ["In", 0.2448, 0.7595, 0.0867], ["Al", 0.4986, 0.0034, 0.0901], ["In", 0.7414, 0.2638, 0.0893], ["Al", 0.4841, 0.5133, 0.0891], ["In", 0.7451, 0.7601, 0.0895], ["As", 0.1036, 0.3811, 0.0371], ["As", 0.3994, 0.135, 0.043], ["As", 0.1017, 0.8763, 0.0399], ["As", 0.3929, 0.6461, 0.0357], ["As", 0.5916, 0.3854, 0.0472], ["As", 0.9029, 0.1525, 0.048], ["As", 0.6087, 0.8815, 0.0449], ["As", 0.8809, 0.6332, 0.0478], ["Al", 0.9405, 0.2962, 0.9928], ["In", 0.2709, 0.9852, 0.0086], ["Al", 0.9464, 0.7034, 0.9817], ["In", 0.2178, 0.5454, 0.0028], ["Al", 0.5293, 0.2495, 0.9946], ["In", 0.7402, 0.0386, 0.0187], ["Al", 0.5318, 0.7602, 0.9804], ["In", 0.7164, 0.5265, 0.0091], ["O", 0.2183, 0.5773, 0.7063], ["O", 0.777, 0.6967, 0.8876], ["O", 0.7235, 0.3486, 0.8344], ["O", 0.2995, 0.8306, 0.5559], ["Al", 0.0634, 0.0095, 0.8733], ["O", 0.0757, 0.7664, 0.6914], ["Al", 0.442, 0.8496, 0.7355], ["O", 0.4337, 0.9176, 0.8962], ["O", 0.3176, 0.5683, 0.7838], ["Si", 0.9431, 0.9581, 0.802], ["Al", 0.8586, 0.3989, 0.8442], ["O", 0.7848, 0.4785, 0.5393], ["Si", 0.4847, 0.3052, 0.5651], ["O", 0.8887, 0.4782, 0.8863], ["Al", 0.8099, 0.4709, 0.6828], ["O", 0.3694, 0.3805, 0.5542], ["O", 0.0622, 0.6345, 0.6215], ["Al", 0.8467, 0.2063, 0.643], ["Al", 0.5803, 0.2144, 0.774], ["Al", 0.2961, 0.1252, 0.5681], ["O", 0.1521, 0.9222, 0.5026], ["O", 0.6586, 0.1527, 0.7317], ["O", 0.8119, 0.0691, 0.615], ["Si", 0.1563, 0.2495, 0.7428], ["Si", 0.1061, 0.5888, 0.5092], ["O", 0.9517, 0.6564, 0.8329], ["Al", 0.0976, 0.275, 0.662], ["O", 0.1578, 0.2938, 0.4915], ["Al", 0.2957, 0.3174, 0.611], ["O", 0.2164, 0.5671, 0.9294], ["Si", 0.8675, 0.0344, 0.5036], ["Al", 0.6624, 0.348, 0.6348], ["O", 0.6643, 0.688, 0.9824], ["O", 0.551, 0.8533, 0.7009], ["O", 0.5476, 0.2473, 0.5268], ["O", 0.9366, 0.6707, 0.7402], ["Al", 0.054, 0.2055, 0.5804], ["Si", 0.9922, 0.9478, 0.5773], ["Al", 0.5124, 0.7949, 0.8781], ["Al", 0.8561, 0.6168, 0.5486], ["Si", 0.2459, 0.0091, 0.4835], ["O", 0.5386, 0.3278, 0.8776], ["O", 0.068, 0.0595, 0.5731], ["O", 0.992, 0.9702, 0.9175], ["O", 0.661, 0.1863, 0.9854], ["Al", 0.0123, 0.2668, 0.4962], ["Al", 0.2881, 0.0792, 0.6562], ["O", 0.4567, 0.2962, 0.9529], ["O", 0.2266, 0.2118, 0.6461], ["O", 0.5535, 0.0344, 0.485], ["O", 0.7768, 0.9189, 0.8983], ["O", 0.6138, 0.8115, 0.8435], ["O", 0.5693, 0.3367, 0.6812], ["O", 0.5557, 0.0494, 0.9386], ["O", 0.5997, 0.1714, 0.8227], ["O", 0.5605, 0.5255, 0.4908], ["O", 0.3482, 0.3921, 0.4704], ["O", 0.6231, 0.1575, 0.6439], ["Al", 0.0662, 0.6018, 0.7161], ["Al", 0.3513, 0.6325, 0.7344], ["Al", 0.8538, 0.3743, 0.5699], ["Si", 0.4268, 0.3098, 0.9051], ["O", 0.0369, 0.8864, 0.8415], ["Al", 0.812, 0.1468, 0.7352], ["Al", 0.6855, 0.6503, 0.9293], ["Al", 0.0662, 0.7475, 0.8423], ["O", 0.8125, 0.6711, 0.5954], ["O", 0.1973, 0.2471, 0.5718], ["Al", 0.1821, 0.5492, 0.8033], ["O", 0.8512, 0.1037, 0.6854], ["O", 0.2429, 0.1402, 0.7445], ["O", 0.1874, 0.7059, 0.8158], ["Si", 0.6421, 0.2558, 0.8582], ["O", 0.0548, 0.6963, 0.8947], ["Si", 0.2209, 0.459, 0.8957], ["O", 0.9923, 0.2236, 0.6279], ["O", 0.0705, 0.8319, 0.5663], ["Al", 0.8422, 0.9683, 0.6585], ["O", 0.9588, 0.5241, 0.6797], ["Al", 0.6869, 0.118, 0.9372], ["O", 0.4031, 0.9805, 0.7542], ["Al", 0.0654, 0.7767, 0.632], ["O", 0.9632, 0.2829, 0.5463], ["O", 0.9343, 0.4676, 0.5987], ["Al", 0.2975, 0.8637, 0.8834], ["Si", 0.4432, 0.9793, 0.9407], ["O", 0.8488, 0.4819, 0.7983], ["O", 0.6093, 0.6038, 0.575], ["O", 0.2338, 0.3539, 0.7259], ["O", 0.3401, 0.9248, 0.4608], ["O", 0.7551, 0.6752, 0.5101], ["O", 0.2132, 0.8114, 0.6331], ["O", 0.3527, 0.425, 0.898], ["Al", 0.2151, 0.8375, 0.6868], ["O", 0.4147, 0.1071, 0.6852], ["O", 0.0721, 0.5374, 0.7682], ["O", 0.9767, 0.1168, 0.4889], ["O", 0.7605, 0.1227, 0.5015], ["O", 0.887, 0.9397, 0.4671], ["Al", 0.2624, 0.3857, 0.5168], ["O", 0.009, 0.891, 0.765], ["O", 0.8037, 0.0396, 0.958], ["O", 0.5992, 0.3635, 0.7669], ["Al", 0.0291, 0.2733, 0.8969], ["O", 0.8535, 0.8633, 0.6931], ["O", 0.9888, 0.6261, 0.5285], ["Si", 0.575, 0.8366, 0.6538], ["O", 0.0925, 0.5524, 0.4622], ["Si", 0.0212, 0.5095, 0.6326], ["Si", 0.6714, 0.0582, 0.6141], ["Al", 0.753, 0.8338, 0.8563], ["Al", 0.9533, 0.8152, 0.7255], ["O", 0.3179, 0.0431, 0.946], ["O", 0.4633, 0.8531, 0.626], ["O", 0.9347, 0.3006, 0.9384], ["Al", 0.5527, 0.187, 0.6919], ["O", 0.3554, 0.2042, 0.8875], ["O", 0.8486, 0.4097, 0.9927], ["O", 0.8887, 0.0723, 0.7723], ["O", 0.2346, 0.7932, 0.9228], ["O", 0.1652, 0.0752, 0.4504], ["Al", 0.9377, 0.5928, 0.7855], ["O", 0.0889, 0.2583, 0.7847], ["Al", 0.9596, 0.198, 0.8008], ["O", 0.4365, 0.8793, 0.9748], ["Al", 0.9116, 0.6277, 0.8894], ["Al", 0.341, 0.701, 0.8097], ["O", 0.9271, 0.3534, 0.4636], ["O", 0.1352, 0.3667, 0.9119], ["Si", 0.691, 0.6268, 0.6133], ["O", 0.3412, 0.4145, 0.6452], ["O", 0.712, 0.195, 0.894], ["Al", 0.6547, 0.5622, 0.5274], ["O", 0.1102, 0.1479, 0.8966], ["O", 0.8311, 0.8868, 0.8157], ["O", 0.3027, 0.0884, 0.5171], ["O", 0.9933, 0.0717, 0.8303], ["O", 0.8395, 0.2736, 0.7654], ["Si", 0.8697, 0.934, 0.9337], ["O", 0.7146, 0.5075, 0.6409], ["O", 0.7213, 0.4856, 0.726], ["O", 0.4055, 0.2099, 0.5911], ["O", 0.3769, 0.7572, 0.856], ["Al", 0.33, 0.8701, 0.6059], ["O", 0.9119, 0.5979, 0.9451], ["O", 0.2241, 0.9812, 0.6864], ["Al", 0.8536, 0.4515, 0.94], ["O", 0.6728, 0.9361, 0.64], ["O", 0.058, 0.2312, 0.7087], ["O", 0.8852, 0.8278, 0.9647], ["O", 0.5478, 0.7224, 0.9234], ["O", 0.6364, 0.7164, 0.6448], ["O", 0.1808, 0.4979, 0.8515], ["O", 0.709, 0.5047, 0.94], ["O", 0.1799, 0.4986, 0.5333], ["O", 0.1154, 0.4128, 0.6415], ["O", 0.328, 0.7715, 0.7103], ["O", 0.4563, 0.2034, 0.7463], ["O", 0.7986, 0.3257, 0.6722], ["O", 0.4367, 0.5169, 0.715], ["O", 0.3004, 0.0195, 0.6059], ["O", 0.7732, 0.2851, 0.6001], ["Al", 0.5684, 0.4392, 0.7207], ["Al", 0.3012, 0.4494, 0.6933], ["Al", 0.7481, 0.3931, 0.7728], ["O", 0.181, 0.7108, 0.5043], ["Si", 0.1511, 0.6905, 0.9306], ["Si", 0.3695, 0.1002, 0.7353], ["O", 0.9641, 0.9012, 0.6235], ["O", 0.2215, 0.9851, 0.8716], ["O", 0.5654, 0.3696, 0.5954], ["O", 0.4336, 0.736, 0.7704], ["Al", 0.2537, 0.1101, 0.9013], ["O", 0.8867, 0.9642, 0.5455], ["Al", 0.6132, 0.1143, 0.5223], ["O", 0.6196, 0.0518, 0.5699], ["O", 0.9528, 0.2855, 0.8487], ["O", 0.0999, 0.6867, 0.9764], ["Si", 0.1794, 0.8213, 0.5352]]}, "structure_after_r2scan": {"lattice_angstrom": [[11.771, 0.0, 0.0], [0.0, 11.771, 0.0], [0.0, 0.0, 32.912]], "sites_fractional": [["Al", 0.0143, 0.0108, 0.4471], ["In", 0.2474, 0.2493, 0.4393], ["Al", 0.9906, 0.4613, 0.4388], ["In", 0.2441, 0.7468, 0.4412], ["Al", 0.473, 0.9753, 0.4484], ["In", 0.7714, 0.2456, 0.4447], ["Al", 0.4697, 0.4591, 0.4575], ["In", 0.7695, 0.7536, 0.4569], ["As", 0.1148, 0.3628, 0.3923], ["As", 0.3914, 0.1205, 0.4011], ["As", 0.0997, 0.8638, 0.4004], ["As", 0.3921, 0.614, 0.4077], ["As", 0.6068, 0.3615, 0.4085], ["As", 0.8912, 0.1171, 0.3978], ["As", 0.6129, 0.8584, 0.4087], ["As", 0.8781, 0.6166, 0.4053], ["Al", 0.9945, 0.2439, 0.353], ["In", 0.2452, 0.9958, 0.3588], ["Al", 0.99, 0.7386, 0.3569], ["In", 0.2532, 0.5041, 0.3575], ["Al", 0.501, 0.2463, 0.3574], ["In", 0.741, 0.99, 0.3594], ["Al", 0.4997, 0.7438, 0.3594], ["In", 0.7393, 0.4938, 0.3601], ["As", 0.1142, 0.125, 0.3129], ["As", 0.3858, 0.375, 0.3129], ["As", 0.1142, 0.625, 0.3129], ["As", 0.3858, 0.875, 0.3129], ["As", 0.6142, 0.125, 0.3129], ["As", 0.8858, 0.375, 0.3129], ["As", 0.6142, 0.625, 0.3129], ["As", 0.8858, 0.875, 0.3129], ["Al", 0.0, 0.0, 0.2682], ["In", 0.25, 0.25, 0.2682], ["Al", 0.0, 0.5, 0.2682], ["In", 0.25, 0.75, 0.2682], ["Al", 0.5, 0.0, 0.2682], ["In", 0.75, 0.25, 0.2682], ["Al", 0.5, 0.5, 0.2682], ["In", 0.75, 0.75, 0.2682], ["As", 0.1142, 0.375, 0.2235], ["As", 0.3858, 0.125, 0.2235], ["As", 0.1142, 0.875, 0.2235], ["As", 0.3858, 0.625, 0.2235], ["As", 0.6142, 0.375, 0.2235], ["As", 0.8858, 0.125, 0.2235], ["As", 0.6142, 0.875, 0.2235], ["As", 0.8858, 0.625, 0.2235], ["Al", 0.0, 0.25, 0.1788], ["In", 0.25, 0.0, 0.1788], ["Al", 0.0, 0.75, 0.1788], ["In", 0.25, 0.5, 0.1788], ["Al", 0.5, 0.25, 0.1788], ["In", 0.75, 0.0, 0.1788], ["Al", 0.5, 0.75, 0.1788], ["In", 0.75, 0.5, 0.1788], ["As", 0.1142, 0.125, 0.1341], ["As", 0.3858, 0.375, 0.1341], ["As", 0.1142, 0.625, 0.1341], ["As", 0.3858, 0.875, 0.1341], ["As", 0.6142, 0.125, 0.1341], ["As", 0.8858, 0.375, 0.1341], ["As", 0.6142, 0.625, 0.1341], ["As", 0.8858, 0.875, 0.1341], ["Al", 0.0084, 0.0004, 0.089], ["In", 0.2487, 0.2529, 0.0865], ["Al", 0.9978, 0.5004, 0.0883], ["In", 0.2445, 0.7587, 0.0869], ["Al", 0.4994, 0.0018, 0.0902], ["In", 0.7434, 0.2613, 0.0897], ["Al", 0.486, 0.5111, 0.089], ["In", 0.7459, 0.7587, 0.0898], ["As", 0.1049, 0.3751, 0.0382], ["As", 0.3985, 0.1322, 0.0437], ["As", 0.1006, 0.8718, 0.0401], ["As", 0.3923, 0.643, 0.0368], ["As", 0.5919, 0.3794, 0.0482], ["As", 0.9043, 0.1488, 0.049], ["As", 0.6078, 0.8769, 0.0454], ["As", 0.8825, 0.6313, 0.0492], ["Al", 0.941, 0.2909, 0.9945], ["In", 0.2734, 0.9773, 0.0102], ["Al", 0.9464, 0.6955, 0.9828], ["In", 0.2182, 0.5394, 0.0038], ["Al", 0.5302, 0.2426, 0.9961], ["In", 0.7416, 0.0327, 0.0206], ["Al", 0.5283, 0.7527, 0.9822], ["In", 0.7183, 0.5213, 0.0113], ["O", 0.2151, 0.5624, 0.7092], ["O", 0.7766, 0.6884, 0.891], ["O", 0.7212, 0.3376, 0.8365], ["O", 0.2947, 0.8213, 0.5573], ["Al", 0.0612, 0.9993, 0.8752], ["O", 0.0728, 0.7535, 0.6931], ["Al", 0.4381, 0.8352, 0.7369], ["O", 0.4325, 0.908, 0.898], ["O", 0.3162, 0.5554, 0.7861], ["Si", 0.9413, 0.9474, 0.8042], ["Al", 0.8561, 0.388, 0.8462], ["O", 0.7821, 0.4675, 0.5416], ["Si", 0.4796, 0.2925, 0.5672], ["O", 0.8853, 0.4688, 0.888], ["Al", 0.806, 0.4574, 0.6842], ["O", 0.3647, 0.367, 0.556], ["O", 0.0595, 0.6197, 0.6242], ["Al", 0.8428, 0.193, 0.6449], ["Al", 0.579, 0.1998, 0.7761], ["Al", 0.2917, 0.1136, 0.5703], ["O", 0.1468, 0.9143, 0.5045], ["O", 0.6571, 0.1385, 0.7341], ["O", 0.8081, 0.0555, 0.6172], ["Si", 0.156, 0.2374, 0.7459], ["Si", 0.1033, 0.58, 0.5112], ["O", 0.9488, 0.6451, 0.8347], ["Al", 0.0938, 0.2596, 0.6644], ["O", 0.1556, 0.2863, 0.4947], ["Al", 0.2912, 0.303, 0.6139], ["O", 0.2133, 0.5586, 0.9309], ["Si", 0.8638, 0.0249, 0.5053], ["Al", 0.6581, 0.334, 0.6367], ["O", 0.6606, 0.6808, 0.9847], ["O", 0.5477, 0.839, 0.7026], ["O", 0.5433, 0.2341, 0.5293], ["O", 0.9348, 0.659, 0.7424], ["Al", 0.0486, 0.1921, 0.5824], ["Si", 0.9862, 0.9345, 0.5789], ["Al", 0.5092, 0.7845, 0.8797], ["Al", 0.8522, 0.6067, 0.55], ["Si", 0.2414, 0.0006, 0.4853], ["O", 0.5368, 0.3173, 0.8791], ["O", 0.0621, 0.0462, 0.5757], ["O", 0.9877, 0.9547, 0.9184], ["O", 0.6613, 0.1778, 0.9876], ["Al", 0.0095, 0.2587, 0.4983], ["Al", 0.2862, 0.065, 0.6584], ["O", 0.4569, 0.2893, 0.9546], ["O", 0.2251, 0.1984, 0.6505], ["O", 0.5481, 0.02, 0.488], ["O", 0.7673, 0.9084, 0.902], ["O", 0.6126, 0.7973, 0.8457], ["O", 0.5666, 0.3218, 0.6837], ["O", 0.555, 0.0401, 0.9414], ["O", 0.5991, 0.1583, 0.8251], ["O", 0.5573, 0.5143, 0.4925], ["O", 0.3458, 0.3862, 0.4715], ["O", 0.6209, 0.1432, 0.6463], ["Al", 0.0631, 0.5886, 0.7181], ["Al", 0.3491, 0.618, 0.7362], ["Al", 0.8498, 0.3622, 0.5721], ["Si", 0.4254, 0.3028, 0.907], ["O", 0.0398, 0.8768, 0.8428], ["Al", 0.8107, 0.134, 0.7371], ["Al", 0.682, 0.6426, 0.9316], ["Al", 0.0636, 0.7369, 0.843], ["O", 0.8091, 0.6582, 0.5973], ["O", 0.192, 0.2323, 0.5763], ["Al", 0.1802, 0.5352, 0.8047], ["O", 0.8492, 0.0906, 0.6875], ["O", 0.2403, 0.126, 0.7473], ["O", 0.1849, 0.6927, 0.8172], ["Si", 0.6405, 0.2446, 0.8601], ["O", 0.0529, 0.6879, 0.8959], ["Si", 0.2207, 0.4497, 0.8976], ["O", 0.989, 0.2087, 0.6304], ["O", 0.0662, 0.8192, 0.5683], ["Al", 0.8397, 0.955, 0.6605], ["O", 0.9547, 0.5106, 0.6823], ["Al", 0.6865, 0.1082, 0.9393], ["O", 0.3991, 0.9651, 0.7565], ["Al", 0.0623, 0.7628, 0.6326], ["O", 0.9595, 0.2722, 0.5487], ["O", 0.9297, 0.4513, 0.6024], ["Al", 0.2955, 0.8562, 0.8843], ["Si", 0.4416, 0.9712, 0.9421], ["O", 0.8458, 0.4699, 0.8002], ["O", 0.6059, 0.5899, 0.5767], ["O", 0.2361, 0.3411, 0.7303], ["O", 0.3355, 0.9168, 0.4625], ["O", 0.7525, 0.6642, 0.5118], ["O", 0.2095, 0.7985, 0.6346], ["O", 0.3538, 0.4202, 0.9008], ["Al", 0.2123, 0.8227, 0.6881], ["O", 0.4128, 0.0929, 0.6878], ["O", 0.0684, 0.5238, 0.7705], ["O", 0.9724, 0.1088, 0.4914], ["O", 0.7556, 0.1114, 0.5039], ["O", 0.8849, 0.9313, 0.4688], ["Al", 0.2618, 0.3808, 0.5175], ["O", 0.005, 0.8776, 0.7673], ["O", 0.8049, 0.0321, 0.9601], ["O", 0.5976, 0.349, 0.769], ["Al", 0.0285, 0.2649, 0.8988], ["O", 0.8492, 0.8515, 0.6957], ["O", 0.987, 0.614, 0.532], ["Si", 0.571, 0.8227, 0.6553], ["O", 0.0879, 0.5429, 0.4645], ["Si", 0.0176, 0.495, 0.6353], ["Si", 0.6678, 0.044, 0.6161], ["Al", 0.7502, 0.8229, 0.8594], ["Al", 0.951, 0.8028, 0.7271], ["O", 0.3174, 0.0362, 0.9474], ["O", 0.4584, 0.8405, 0.6282], ["O", 0.9348, 0.2953, 0.9404], ["Al", 0.5507, 0.1723, 0.6941], ["O", 0.3501, 0.1994, 0.89], ["O", 0.8497, 0.4041, 0.9954], ["O", 0.8875, 0.0596, 0.7742], ["O", 0.2345, 0.7849, 0.9241], ["O", 0.161, 0.069, 0.453], ["Al", 0.9344, 0.5807, 0.7873], ["O", 0.089, 0.2451, 0.788], ["Al", 0.9574, 0.1869, 0.8028], ["O", 0.4336, 0.8732, 0.9772], ["Al", 0.9104, 0.6175, 0.891], ["Al", 0.3384, 0.6888, 0.8112], ["O", 0.9238, 0.3456, 0.4661], ["O", 0.1374, 0.3555, 0.9142], ["Si", 0.6874, 0.6132, 0.6148], ["O", 0.3377, 0.4008, 0.6475], ["O", 0.7105, 0.1862, 0.8964], ["Al", 0.6522, 0.5509, 0.5288], ["O", 0.1052, 0.1369, 0.9001], ["O", 0.8307, 0.8771, 0.8199], ["O", 0.2987, 0.0779, 0.5194], ["O", 0.9881, 0.0615, 0.8332], ["O", 0.8377, 0.2604, 0.7681], ["Si", 0.8653, 0.9235, 0.9357], ["O", 0.7103, 0.4944, 0.6428], ["O", 0.7186, 0.4718, 0.7279], ["O", 0.4012, 0.1975, 0.5937], ["O", 0.3738, 0.7484, 0.8573], ["Al", 0.326, 0.858, 0.6072], ["O", 0.915, 0.588, 0.9469], ["O", 0.2244, 0.9661, 0.689], ["Al", 0.8531, 0.4436, 0.942], ["O", 0.6684, 0.9223, 0.642], ["O", 0.0566, 0.2214, 0.712], ["O", 0.8807, 0.8194, 0.9677], ["O", 0.5439, 0.7144, 0.9257], ["O", 0.6322, 0.7025, 0.6466], ["O", 0.1792, 0.4871, 0.8534], ["O", 0.709, 0.4981, 0.9428], ["O", 0.1812, 0.4932, 0.5352], ["O", 0.1116, 0.3985, 0.6453], ["O", 0.3247, 0.7561, 0.7119], ["O", 0.4541, 0.1869, 0.7495], ["O", 0.7948, 0.312, 0.6743], ["O", 0.4343, 0.502, 0.7174], ["O", 0.2969, 0.0075, 0.6081], ["O", 0.7694, 0.2721, 0.6023], ["Al", 0.5658, 0.4248, 0.7228], ["Al", 0.2977, 0.4348, 0.6956], ["Al", 0.7462, 0.3807, 0.7745], ["O", 0.1753, 0.703, 0.5055], ["Si", 0.1496, 0.6831, 0.9316], ["Si", 0.3666, 0.0854, 0.7377], ["O", 0.9593, 0.8871, 0.6253], ["O", 0.2198, 0.978, 0.874], ["O", 0.56, 0.3559, 0.5979], ["O", 0.4318, 0.7229, 0.7722], ["Al", 0.2501, 0.1031, 0.9032], ["O", 0.8818, 0.9521, 0.547], ["Al", 0.6091, 0.1015, 0.5245], ["O", 0.6157, 0.0383, 0.5721], ["O", 0.9515, 0.276, 0.8511], ["O", 0.0998, 0.6813, 0.9777], ["Si", 0.1746, 0.8125, 0.5365]]}, "definitions": "The barrier for holes is the channel's valence edge less the insulator's, and that for electrons is the insulator's conduction edge less the channel's. By our own rule, the glass's valence edge passes over one filled level for every 20 anions, which in oxides usually puts it 0.2 to 0.7 eV under the highest, and with nitrogen can put it further. Its conduction edge passes over up to as many empty levels that are spread over fewer than ten atoms.", "run_times": ["r²SCAN and HSE06 on the channel's crystal in our DFT code (8 atoms): 322 s on 16 vCPUs (Intel Xeon).", "melt, quench and vibrations of the glass with PET-MAD, 6 runs (122 atoms): 1,939 to 2,261 s each on 4 vCPUs (AMD EPYC, Intel Xeon).", "r²SCAN relaxation of the glass in our DFT code, 6 runs (122 atoms): 97 to 336 s each on 16 vCPUs (AMD EPYC, Intel Xeon).", "levels of the glass in our DFT code, once with HSE06 and twice with dielectric-dependent PBE0, 6 runs (122 atoms): 254 to 381 s each on 16 vCPUs (Intel Xeon).", "melt and quench of the insulator on the channel with PET-MAD, 10 runs (267 atoms): 872 to 1,167 s each on 16 vCPUs (AMD EPYC, Intel Xeon).", "r²SCAN relaxation of the stack in our DFT code, 10 runs (267 atoms): 198 to 991 s each on 16 vCPUs (AMD EPYC, Intel Xeon)."]}